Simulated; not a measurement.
{"material": "amorphous SiO₂/largely crystalline HfO₂ with an oxide layer of 75% Ce and 25% Sc", "family": "dipole layers between amorphous silica and largely crystalline hafnia", "design": {"dopant": "Ce", "codopant": "Sc", "share": 25}, "added_cations_1e14_per_cm2": {"Ce": 5.44, "Sc": 1.81}, "method": "Learned potentials made this structure. NEP89 quenched the two films, and PET-MAD relaxed them, and then, with every mass set to 25 u, melted the middle of the stack at 5000 K, held it at 3200 K for 4.5 ps, cooled it to 1400 K in 9 ps and then to 100 K, and relaxed it. r²SCAN at 500 eV (PAW, Γ point, dipole correction) then relaxed it for up to 12 steps, towards 0.12 eV/Å. Atoms tagged 0 stayed where the potentials put them, and those tagged 2 moved as one body. The undoped stacks' and crystalline oxides' values were calculated beforehand in the DFT code, with the same PAW files. A threshold shift is the vacuum step of a blank, which is the same stack with a layer of HfO₂, less this stack's.", "check_against_measurements": "This method missed its check: for six elements, differences between mean shifts were 0.32 V off, where 0.25 was allowed and predicting no change gives 0.44. That supports a large change's direction, and not its size. The other quantities are unchecked. No measured shift was compared for Ce. Measured with Sc alone, in other stacks: −0.05 V for a whole film of its oxide, with fixed charge taken out (Adachi et al., ECS Transactions 11(4), 157, 2007).", "limits": "There is no silicon channel, gate metal or fixed charge, and the layer was put at the interface by hand. The potentials have no explicit long-range electrostatics. PET-MAD's energies favour large dipoles more than r²SCAN's do, so it probably exaggerates differences between layers. The slab's free faces can set its gap. The melt's height is fixed by an assumed volume for each oxide, which the added thickness mostly repeats.", "note": "This is one small glass. Its step scatters from glass to glass by 0.6 to 1.2 V, depending on the layer, so only the mean of many is a prediction. A state's shares are as the DFT code divides it among the atoms, and another division would give other shares.", "zero_of_the_shifts": "The blank only adds HfO₂ to HfO₂, which should shift nothing, yet its vacuum step lies 0.26 ± 0.05 V from that of the stack with no layer, for an unknown cause. So the zero of these shifts is unsure by about that much, and those from the blank were mostly more negative than the measured ones.", "threshold_shift_of_all_cells_V": {"mean": -0.376, "standard_error": 0.057, "cells": 125, "mean_from_the_stack_with_no_layer": -0.111}, "r2SCAN": {"vacuum_step_hafnia_less_silica_eV": -1.97, "slab_gap_eV": 1.492, "highest_filled_state_shares": {"O": 0.94, "Si": 0.0, "Hf": 0.06, "Ce": 0.01, "Sc": 0.0}, "lowest_empty_state_shares": {"O": 0.04, "Si": 0.0, "Hf": 0.0, "Ce": 0.96, "Sc": 0.0}, "threshold_shift_V": 0.618, "largest_force_left_eV_per_angstrom": 0.237, "dopants": {"Ce": {"effective_coordination_number": 5.04, "oxygen_bond_angstrom": 2.259, "share_of_its_oxygens_on_Si": 0.29, "share_of_its_oxygens_on_Hf": 0.84}, "Sc": {"effective_coordination_number": 5.06, "oxygen_bond_angstrom": 2.099, "share_of_its_oxygens_on_Si": 0.09, "share_of_its_oxygens_on_Hf": 0.82}}, "Si_O_Si_bridges": 43, "oxygens_on_one_Si": 10, "O_O_bonds": 0}, "structure_from_the_learned_potentials": {"cell_angstrom": [10.5, 10.5, 29.0], "elements": "O O O O Si O O Si O Si O Si O O O O O Si Si O O Si Si Si O Si O O O Si O O O Si Si O O O Si O Si O O Si O Si O O Si O O O O O Si O O O O O O Si O Si Si O O O Si O O Si O O Hf O O O O O Hf O Hf Hf O O O Hf Hf O Hf Hf O O Hf Hf O O O O O O O O O Hf O O Hf Hf O O O O O O O Hf O O O Hf Hf Hf O Hf Hf O O O Hf O O O Hf O O O Hf O Hf O Hf O Ce Sc Ce O Sc O O Ce O O O O O Ce O O O Ce O O Ce O O", "tags": "11101010110011101010101001111111010100000111000000000001100111001111000111221212221211212222211111112212122121221211212111211122221221122111212211111111111111111111111", "positions_angstrom": [[1.795, 6.812, 9.729], [7.697, 8.006, 9.939], [9.772, 2.46, 12.126], [5.884, 2.443, 5.585], [10.18, 1.287, 13.18], [0.564, 1.267, 5.5], [7.484, 7.122, 12.604], [8.22, 1.629, 8.385], [7.707, 4.372, 11.106], [3.076, 5.95, 10.274], [4.979, 0.571, 7.351], [3.121, 4.092, 7.768], [6.622, 9.493, 11.74], [0.468, 0.192, 12.291], [0.594, 9.11, 10.042], [8.508, 2.124, 5.346], [1.298, 8.25, 12.505], [9.2, 8.319, 5.962], [1.649, 8.314, 9.104], [8.0, 7.351, 5.356], [5.591, 1.036, 9.835], [5.835, 0.018, 8.604], [7.743, 8.359, 11.529], [1.862, 1.843, 8.862], [3.276, 1.653, 5.716], [4.357, 8.024, 9.039], [8.527, 1.913, 9.933], [3.338, 4.822, 9.165], [8.937, 5.969, 9.211], [8.747, 6.163, 13.167], [10.172, 4.009, 10.1], [9.22, 8.908, 11.844], [7.012, 6.582, 7.633], [9.058, 5.098, 10.548], [3.934, 6.487, 6.255], [3.107, 9.024, 9.282], [9.583, 1.3, 7.582], [5.411, 6.386, 5.561], [4.66, 1.943, 6.535], [0.157, 7.94, 5.313], [6.974, 6.236, 6.032], [3.205, 8.441, 15.632], [3.114, 1.823, 9.901], [9.938, 2.485, 10.51], [1.915, 0.639, 7.771], [9.534, 1.0, 5.978], [1.792, 3.168, 7.9], [2.84, 7.321, 5.396], [8.152, 7.243, 8.594], [7.395, 0.229, 8.197], [2.162, 9.77, 5.51], [4.149, 7.168, 7.697], [7.429, 4.682, 5.714], [3.195, 5.057, 6.48], [1.643, 8.293, 5.893], [4.276, 0.3, 11.878], [4.386, 6.963, 10.26], [9.048, 9.944, 5.711], [7.467, 2.858, 7.627], [8.29, 4.809, 13.966], [4.881, 2.858, 11.695], [5.538, 10.21, 12.727], [4.41, 3.12, 7.624], [1.981, 0.748, 6.125], [4.413, 1.567, 10.835], [0.62, 1.642, 9.861], [5.627, 8.964, 8.85], [5.486, 0.461, 16.485], [7.337, 3.072, 6.019], [9.196, 7.953, 7.565], [1.437, 8.235, 7.49], [0.299, 9.196, 11.66], [3.612, 0.449, 18.906], [0.469, 2.41, 17.093], [2.115, 0.595, 23.259], [0.362, 6.994, 23.683], [7.99, 0.685, 19.135], [2.118, 9.842, 21.675], [0.221, 9.277, 15.334], [5.616, 9.849, 21.671], [9.114, 0.596, 23.257], [5.615, 7.322, 21.872], [0.631, 0.645, 15.955], [5.615, 0.599, 23.256], [2.742, 3.8, 17.553], [0.257, 3.583, 19.807], [5.615, 2.072, 21.866], [7.365, 0.701, 15.336], [7.366, 8.436, 22.155], [7.366, 4.553, 23.628], [5.615, 5.848, 23.26], [0.367, 3.181, 22.157], [3.866, 4.552, 23.632], [1.867, 6.162, 19.014], [8.791, 4.948, 19.579], [9.024, 9.509, 19.49], [0.665, 1.858, 14.364], [3.866, 3.298, 20.113], [0.465, 6.646, 16.401], [4.344, 5.719, 19.344], [0.365, 4.551, 23.628], [9.116, 7.317, 21.862], [9.42, 8.722, 17.715], [7.368, 6.996, 23.682], [7.462, 3.337, 20.086], [7.366, 3.186, 22.154], [2.115, 7.314, 21.869], [7.49, 9.151, 15.366], [3.864, 8.434, 22.159], [9.396, 2.075, 18.322], [7.366, 9.803, 23.63], [0.364, 9.801, 23.626], [5.626, 2.196, 18.557], [2.115, 2.064, 21.867], [4.035, 8.572, 20.1], [6.964, 5.838, 19.427], [3.863, 6.994, 23.687], [5.654, 4.162, 19.344], [9.116, 2.067, 21.868], [3.317, 3.331, 14.929], [1.702, 5.222, 14.238], [1.89, 10.197, 19.616], [3.865, 3.185, 22.157], [3.677, 4.709, 13.438], [2.932, 5.281, 11.703], [5.431, 7.35, 19.314], [2.115, 5.845, 23.26], [5.615, 4.6, 21.673], [3.864, 1.744, 23.683], [3.866, 9.803, 23.632], [2.248, 4.356, 19.452], [7.364, 1.746, 23.681], [9.113, 9.845, 21.672], [5.645, 4.463, 13.734], [9.022, 7.978, 15.841], [9.116, 4.594, 21.671], [0.365, 1.742, 23.686], [1.911, 9.102, 17.988], [0.68, 7.434, 18.23], [7.209, 8.662, 19.968], [9.115, 5.847, 23.254], [0.149, 0.641, 19.222], [0.366, 8.431, 22.154], [2.117, 4.593, 21.676], [1.364, 4.029, 15.889], [7.432, 4.54, 16.114], [6.905, 3.225, 12.76], [6.868, 2.691, 15.453], [3.652, 9.778, 17.004], [4.012, 6.442, 14.296], [0.414, 8.7, 20.07], [4.615, 2.527, 16.517], [7.503, 6.584, 16.02], [8.992, 0.965, 16.666], [8.708, 3.966, 17.735], [9.64, 5.913, 11.828], [9.655, 7.082, 14.137], [1.667, 7.539, 14.475], [5.092, 9.099, 13.799], [9.655, 6.577, 19.168], [5.226, 8.289, 17.567], [5.504, 7.687, 15.264], [8.839, 0.849, 13.928], [5.734, 4.378, 17.233], [5.73, 0.336, 19.435], [2.57, 0.8, 16.283], [6.246, 0.941, 13.528]]}, "structure_after_r2SCAN": {"cell_angstrom": [10.5, 10.5, 29.0], "elements": "O O O O Si O O Si O Si O Si O O O O O Si Si O O Si Si Si O Si O O O Si O O O Si Si O O O Si O Si O O Si O Si O O Si O O O O O Si O O O O O O Si O Si Si O O O Si O O Si O O Hf O O O O O Hf O Hf Hf O O O Hf Hf O Hf Hf O O Hf Hf O O O O O O O O O Hf O O Hf Hf O O O O O O O Hf O O O Hf Hf Hf O Hf Hf O O O Hf O O O Hf O O O Hf O Hf O Hf O Ce Sc Ce O Sc O O Ce O O O O O Ce O O O Ce O O Ce O O", "tags": "11101010110011101010101001111111010100000111000000000001100111001111000111221212221211212222211111112212122121221211212111211122221221122111212211111111111111111111111", "positions_angstrom": [[1.749, 6.808, 9.696], [7.657, 7.964, 9.949], [10.005, 2.591, 12.027], [5.884, 2.443, 5.585], [10.209, 1.336, 13.053], [0.564, 1.267, 5.5], [7.537, 6.952, 12.543], [8.22, 1.629, 8.385], [7.772, 4.276, 11.014], [3.033, 5.961, 10.232], [4.979, 0.571, 7.351], [3.121, 4.092, 7.768], [6.472, 9.277, 11.891], [0.401, 0.176, 12.187], [0.477, 9.099, 9.954], [8.508, 2.124, 5.346], [1.3, 8.236, 12.311], [9.2, 8.319, 5.962], [1.604, 8.317, 9.09], [8.0, 7.351, 5.356], [5.59, 1.028, 9.871], [5.835, 0.018, 8.604], [7.69, 8.276, 11.542], [1.862, 1.843, 8.862], [3.276, 1.653, 5.716], [4.32, 8.034, 9.038], [8.539, 1.85, 9.957], [3.353, 4.832, 9.148], [8.95, 5.954, 9.116], [8.863, 6.014, 12.979], [10.158, 3.931, 9.832], [9.149, 8.885, 11.846], [7.012, 6.582, 7.633], [9.087, 5.012, 10.377], [3.934, 6.487, 6.255], [3.061, 9.022, 9.301], [9.583, 1.3, 7.582], [5.411, 6.386, 5.561], [4.66, 1.943, 6.535], [0.157, 7.94, 5.313], [6.974, 6.236, 6.032], [3.172, 7.969, 15.663], [3.103, 1.836, 9.912], [9.981, 2.463, 10.418], [1.915, 0.639, 7.771], [9.534, 1.0, 5.978], [1.792, 3.168, 7.9], [2.84, 7.321, 5.396], [8.152, 7.243, 8.594], [7.395, 0.229, 8.197], [2.162, 9.77, 5.51], [4.149, 7.168, 7.697], [7.429, 4.682, 5.714], [3.195, 5.057, 6.48], [1.643, 8.293, 5.893], [4.218, 0.265, 11.88], [4.339, 6.975, 10.266], [9.048, 9.944, 5.711], [7.467, 2.858, 7.627], [8.478, 4.633, 13.774], [4.788, 2.859, 11.737], [5.41, 10.137, 12.804], [4.41, 3.12, 7.624], [1.981, 0.748, 6.125], [4.38, 1.538, 10.848], [0.629, 1.556, 9.827], [5.595, 8.978, 8.887], [5.787, 0.372, 16.42], [7.337, 3.072, 6.019], [9.196, 7.953, 7.565], [1.437, 8.235, 7.49], [0.223, 9.18, 11.573], [3.786, 0.433, 18.381], [0.868, 2.078, 16.975], [2.398, 0.66, 22.828], [0.646, 7.058, 23.252], [8.154, 0.641, 18.698], [2.401, 9.906, 21.244], [0.318, 9.192, 14.913], [5.899, 9.914, 21.24], [9.397, 0.661, 22.826], [5.898, 7.387, 21.441], [0.976, 0.345, 15.8], [5.898, 0.664, 22.825], [2.909, 3.845, 17.172], [0.557, 3.74, 19.409], [5.898, 2.137, 21.435], [7.536, 0.578, 15.169], [7.649, 8.5, 21.724], [7.649, 4.618, 23.197], [5.898, 5.913, 22.829], [0.65, 3.246, 21.726], [4.149, 4.617, 23.201], [2.221, 6.367, 18.568], [9.168, 4.973, 19.147], [9.263, 9.521, 19.115], [0.666, 1.764, 14.289], [4.118, 3.349, 19.69], [0.529, 6.634, 16.061], [4.606, 5.729, 18.979], [0.648, 4.616, 23.197], [9.399, 7.382, 21.431], [9.62, 8.774, 17.324], [7.651, 7.06, 23.251], [7.809, 3.355, 19.619], [7.649, 3.25, 21.723], [2.398, 7.379, 21.438], [7.663, 9.078, 14.969], [4.147, 8.498, 21.728], [9.585, 2.036, 17.971], [7.649, 9.868, 23.199], [0.647, 9.866, 23.195], [5.842, 2.212, 18.242], [2.398, 2.129, 21.436], [4.385, 8.638, 19.642], [7.275, 5.839, 18.981], [4.146, 7.059, 23.256], [5.948, 4.165, 18.98], [9.399, 2.132, 21.436], [3.46, 3.13, 14.634], [1.879, 5.022, 14.059], [2.041, 10.37, 19.224], [4.148, 3.25, 21.726], [3.87, 4.44, 13.138], [2.863, 5.244, 11.634], [5.745, 7.326, 18.914], [2.398, 5.91, 22.83], [5.898, 4.665, 21.242], [4.148, 1.809, 23.252], [4.15, 9.867, 23.201], [2.583, 4.548, 19.05], [7.647, 1.811, 23.25], [9.396, 9.91, 21.241], [5.832, 4.333, 13.667], [9.198, 7.919, 15.503], [9.399, 4.659, 21.24], [0.648, 1.807, 23.255], [1.85, 9.481, 17.42], [0.952, 7.533, 17.774], [7.465, 8.662, 19.556], [9.398, 5.912, 22.823], [0.246, 0.729, 19.099], [0.649, 8.495, 21.723], [2.4, 4.658, 21.245], [1.455, 3.746, 15.594], [7.685, 4.459, 15.81], [7.078, 3.035, 12.668], [7.025, 2.597, 15.277], [3.872, 9.655, 16.505], [4.188, 6.31, 13.891], [0.737, 8.768, 19.622], [4.867, 2.481, 16.18], [7.648, 6.501, 15.677], [9.223, 0.932, 16.315], [9.123, 3.957, 17.267], [9.732, 5.798, 11.633], [9.826, 6.922, 13.877], [1.834, 7.311, 14.154], [4.871, 9.18, 14.0], [9.969, 6.644, 18.755], [5.5, 8.168, 17.122], [5.648, 7.382, 14.966], [8.694, 1.1, 13.542], [5.945, 4.378, 16.888], [5.915, 0.251, 18.917], [2.932, 0.622, 15.606], [6.163, 0.892, 13.514]]}, "run_times": ["melt and quench of 2 cells with the learned potential PET-MAD, 64 runs (167 atoms): 2,553 to 7,236 s each on 4 vCPUs (AMD EPYC, Intel Xeon).", "r²SCAN relaxation, 128 runs (167 atoms): 514 to 8,829 s each on 16 vCPUs (AMD EPYC, Intel Xeon).", "HSE06 single point, 4 runs (167 atoms): 463 to 1,348 s each on 16 vCPUs (AMD EPYC, Intel Xeon)."]}